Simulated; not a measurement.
{"formula": "LiLaS2", "space_group": "P2_1/c", "property": "Bader charges", "method": {"name": "r²SCAN, with Bader's analysis of the density", "program": "our DFT code", "known_error": "In our tests on over 100 crystals, our DFT code's and VASP's mean charges of an element differed by 0.01 e in the median, and by about 0.3 e at most, in perchlorates, where our DFT code's match a calculation with all the electrons."}, "notes": ["A Bader charge is not an oxidation state: in a salt it's usually smaller, and in an alloy it also counts how the atoms share the space.", "Our own script averages the atoms' charges, and gives any maximum of the density on a bond between two like atoms of a non-metal or metalloid to those atoms.", "The remaining notes are on the crystal's structure and ground state.", "The gap in r²SCAN is typically 20 to 30% too narrow, by our tests."], "values": {"mean_charges_e": {"Li": 0.88, "La": 1.94, "S": -1.41}, "mean_basin_volumes_Å3": {"Li": 3.6, "La": 21.1, "S": 31.6}}, "structure": {"cell": {"a": 6.944, "b": 7.384, "c": 7.005, "beta": 101.81}, "sites": [["Li", "4e", 0.1737, 0.1415, 0.1848], ["La", "4e", 0.297, 0.5671, 0.1953], ["S", "4e", 0.0716, 0.6339, 0.7996], ["S", "4e", 0.4152, 0.2375, 0.986]], "relaxed_in": "r²SCAN", "starting_structure": "a calculated one from the Alexandria database"}, "ground_state": {"method": "r²SCAN", "program": "our DFT code", "energy_above_hull_meV_per_atom": 0, "magnetic_order": "none"}, "run_times": {"this_property": ["Our DFT code, r²SCAN single point with Bader charges (16 atoms, 120 k-points): 7 s on 16 vCPUs (AMD EPYC)."]}}